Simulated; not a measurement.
{"formula": "HfSi", "space_group": "Pnma", "property": "relaxed structure and ground state", "method": {"name": "HSEsol", "program": "dft", "in_general": "The crystal is relaxed with density functional theory in a plane-wave PAW code, using HSEsol, a hybrid of PBEsol with a quarter of exact exchange at short range, with spin. DFT starts from a learned potential's guess (PET-MAD or PET-OMat) where that lies near the starting structure, and from the starting structure too where the guess goes far. A few collinear magnetic orders are tried wherever a moment survives, and the relaxation keeps the starting symmetry unless such an order lowers it. All this is at 0 K, for perfectly ordered crystals, without zero-point energy, spin–orbit coupling, a Hubbard U or long-range dispersion forces. Here r²SCAN relaxes each crystal first and searches its magnetic orders. HSEsol then relaxes it again on a coarser k-mesh, and its energy is corrected to the usual mesh by the change that r²SCAN shows between the two. In HSE06, where we tested it, that leaves an error of about 2 meV per atom in an insulator, and up to 20 in a metal. Where both functionals give a crystal no moments and a gap of over 0.15 eV, and r²SCAN shows that the coarser mesh displaces its structure, that is corrected in the same way.", "caveats": ["HSEsol keeps HSE06's screening length, which HSE06's authors chose partly by its agreement with 13 solids' measured band gaps."]}, "notes": ["HSEsol began from r²SCAN's result, and ran on a coarser k-mesh. Its energy is corrected to the usual mesh by the change that r²SCAN shows between the two, which in a metal leaves it uncertain by 5 to 20 meV per atom."], "structure": {"cell": {"a": 6.831, "b": 3.752, "c": 5.197}, "sites": [["Hf", "4c", 0.1761, 0.25, 0.1264], ["Si", "4c", 0.0429, 0.25, 0.6405]], "relaxed_in": "HSEsol", "starting_structure": "a measured one from the Crystallography Open Database", "before_relaxation": {"space_group": "Pnma", "cell": {"a": 6.889, "b": 3.772, "c": 5.223}, "sites": [["Hf", "4c", 0.178, 0.25, 0.124], ["Si", "4c", 0.04, 0.25, 0.63]]}}, "values": {"volume_Å3_per_atom": 16.65, "density_g_per_cm3": 10.3, "formation_energy_eV_per_atom": -0.936, "band_gap_eV": 0.0, "magnetic_order": "none"}, "measured": ["Measured at an unlisted temperature: a = 6.889 Å, b = 3.772 Å and c = 5.223 Å (Russian Metallurgy, page 128, 1969; COD 1538648). The relaxed volume is 1.9% smaller. In the measured cell, the relaxed fractional coordinates put every atom within 0.06 Å of its measured place."], "notes_on_the_results": {"notes": ["Relaxed HfSi: space group Pnma, 8 atoms in the primitive cell, 16.65 Å³ per atom, 10.30 g/cm³", "Neighbours: Hf has 7 Si at 2.68 to 2.86 Å and 10 Hf at 3.32 to 3.75 Å. Si has 2 Si at 2.45 Å and 7 Hf at 2.68 to 2.86 Å.", "Formation energy: −0.936 eV per atom, from hcp Hf (space group P6_3/mmc) and Si (space group Fd-3m).", "Magnetism: no moments. No lower state with moments came from a search in r²SCAN.", "r²SCAN had relaxed the crystal to 16.92 Å³ per atom.", "Band gap (HSEsol): none, so it is a metal."]}, "run_times": {"this_calculation": ["r²SCAN single point, 7 runs (8 atoms): from 10 s (72 k-points, spin-polarised) to 24 s (630 k-points) on 4 vCPUs, summing to 1.9 min.", "r²SCAN relaxation, 2 runs (8 atoms): 8 s (280 k-points, 6 steps) and 9 s (630 k-points, 3 steps) on 16 vCPUs (AMD EPYC).", "HSEsol relaxation (8 atoms, 108 k-points, 6 steps): 3.4 min on 16 vCPUs (AMD EPYC).", "Together these used 66 vCPU-minutes."]}}